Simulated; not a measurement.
{"formula": "BiF5", "space_group": "I4/m", "property": "doping limits", "method": {"name": "r²SCAN+rVV10 supercells of the charged native defects, at one k-point, corrected for their size, and set against HSE06's band edges", "program": "VASP 6.6.1, with our DFT code for the band edges and the permittivity, and pydefect 0.10.1 for the correction", "known_error": "Where two crystals' limits differed by 0.75 eV or more, the one with the lower value had reached the higher measured carrier density in 26 of 26 p-type pairs, mostly against three oxides, and 36 of 47 n-type ones, and in wide gaps the limits can be too hopeful by 0.7 eV or more."}, "notes": ["The limits are from vacancies of Bi and F; interstitial Bi and F; the antisites F on Bi and Bi on F. Net charges are in brackets, with any spin. With its electrons paired, each is taken at its usual charges, or, if it has none, at growing charges of both signs, up to one that is too great for it, and beyond 4 only as far as its ions' full charges lead. Unpaired electrons are tried where one of those states has a level for them. A listed state needn't be the defect's stable one anywhere in the gap, and at a high charge may include carriers that the host traps beside it. The supercell has 60 atoms, and its images lie 9.9 Å apart. There, at one mean-value k-point, away from Γ, VASP relaxed 52 defect structures with PBEsol, and then, with r²SCAN+rVV10, each defect's best at each charge that it held. A relaxation stops, often at its first step in the second functional, once it is predicted to gain under 4 meV more in the first or 8 meV in the second, and that gain is counted. One that runs out of steps may have up to 50 meV left. The size correction (after Kumagai and Oba) uses a static permittivity of 4.3 to 12.9 by axis.", "A limit is the Fermi level at which the first of these native defects costs nothing, and says nothing of whether a dopant dissolves or is shallow. The growth may be as rich in F as the element is at 0 K, and isn't limited by the hot gas.", "The remaining notes are on the crystal's structure and ground state.", "The gap of a halide in r²SCAN+rVV10 is typically 25 to 35% too narrow, by our tests."], "caution": "The crystal's structure or ground state is in some doubt; see the notes after the results.", "values": {"host_band_gap_eV": 4.11, "p_type_limit_above_valence_band_eV": null, "n_type_limit_below_conduction_band_eV": null, "growth_for_these_limits": "the best for each doping"}, "structure": {"cell": {"a": 6.29, "c": 4.26}, "sites": [["Bi", "2a", 0, 0, 0], ["F", "2b", 0, 0, 0.5], ["F", "8h", 0.1019, 0.2955, 0]], "relaxed_in": "r²SCAN+rVV10", "starting_structure": "a measured one from the Crystallography Open Database"}, "ground_state": {"method": "r²SCAN+rVV10", "program": "our DFT code", "energy_above_hull_meV_per_atom": 0, "magnetic_order": "none"}, "notes_on_the_results": {"notes": ["Aligned by the mean electrostatic potential, HSE06's valence-band top lies 1.08 eV below r²SCAN+rVV10's, and its conduction-band bottom 0.39 eV above r²SCAN+rVV10's, whose gap is 2.65 eV with the supercell's settings. These values leave out spin–orbit coupling, which widens the ground state's gap by 0.04 eV. HSE06 can make a gap this wide too narrow, and both limits too hopeful. In our tests the limits were up to 0.7 eV too hopeful in main-group oxides and nitrides, and the gaps fell shortest in salts, while those of titanates and a tantalate were about right. The chemical potentials are bounded by the crystal's competing phases, calculated in our DFT code with r²SCAN+rVV10 at 0 K. Any lower form of its own formula is ignored.", "p-type limit: not settled, since the whole cell rearranged around interstitial Bi (3+) and F on Bi (2+), which might pin first. The structures that did settle put it at 0.80 eV or more, counted from the valence-band top into the gap. With the Fermi level at that value, the F vacancy (+) and interstitial F (+) cost nothing. This is with chemical potentials, counted from the elements at 0 K, of −11.64 eV for Bi and −0.05 eV for F.", "In that growth, with the Fermi level at the valence-band top, the formation energies, in the order in which the donors would pin it, are −0.80 eV for the F vacancy (+) and −0.80 eV for interstitial F (+). For interstitial Bi (5+), Bi on F (2+), Bi on F (4+) and Bi on F (6+) there is only a rough estimate from PBEsol, by which each would pin the Fermi level later. Around the F vacancy (+), its nearest Bi (at first 1.97 Å away) moves about 0.9 Å outwards.", "n-type limit: not settled, since the whole cell rearranged around the Bi vacancy (5−), F on Bi (4−), Bi on F (2−) and Bi on F (4−), which might pin first. The structures that did settle put it at 0.44 eV or more, counted from the conduction-band bottom into the gap. With the Fermi level at that value, interstitial F (−) costs nothing. This is with chemical potentials, counted from the elements at 0 K, of −8.89 eV for Bi and −0.60 eV for F, in equilibrium with solid BiF₃ from the Materials Project.", "In that growth, with the Fermi level at the conduction-band bottom, the formation energies, in the order in which the acceptors would pin it, are −0.44 eV for interstitial F (−), −0.12 eV for the F vacancy (−) and 1.20 eV for F on Bi (2−). For F on Bi (6−) there is only a rough estimate from PBEsol, by which it would pin the Fermi level later. Interstitial F (−) has 2 Bi at 2.19 Å and 5 F at 2.32 to 2.54 Å, and one F atom has moved 1.1 Å away from it.", "The F vacancy (2+), F on Bi (4+) and F on Bi (−) are left out, since each doesn't hold that charge here, and takes electrons from the valence band or from distant atoms. Whether a defect holds a charge was tested only in PBEsol or r²SCAN, so a state that is left out might be held with the Fermi level between r²SCAN's band edge and HSE06's.", "The remaining notes are on the crystal's structure and ground state.", "Its volume ends 8% smaller than in the measured structure from which it began. The calculation leaves out thermal and zero-point expansion.", "Learned potentials relaxed some other structures of this formula and put them higher, and DFT didn't calculate them, so one may still be lower."]}, "run_times": {"this_property": ["Our DFT code, r²SCAN single point, 2 runs (6 atoms): 6 s (108 k-points) and 7 s (500 k-points) on 4 vCPUs (AMD EPYC).", "Our DFT code, r²SCAN single point with band energies, 3 runs (6 atoms): from 6 s (108 k-points, bands at 16 k-points) to 7 s (7×7×7 k-mesh, bands at 4 k-points) on 4 vCPUs (AMD EPYC), summing to 20 s.", "Our DFT code, HSE06 single point with band energies (6 atoms, 6×6×6 k-mesh, bands at 1 k-point): 26 s on 16 vCPUs (AMD EPYC).", "Our DFT code, r²SCAN DFPT Γ-point phonons, permittivity and Born charges with their ground state (6 atoms, 108 k-points, further k-points of its own for the field's response): 26 s on 4 vCPUs (AMD EPYC).", "pydefect, finite-size charge corrections, 57 runs: 2 to 4 s each on 4 vCPUs, summing to 2.8 min.", "Our DFT code, r²SCAN DFPT permittivity and Born charges with their ground state (6 atoms, 108 k-points, further k-points of its own for the field's response): 13 s on 4 vCPUs (AMD EPYC).", "Our DFT code, RPA@r²SCAN dielectric matrix at one q-point with its ground state (6 atoms, 2×2×2 k-mesh, 756 empty bands, 150 eV screening cutoff): 6 s on 4 vCPUs (AMD EPYC).", "Our DFT code, DD-RSH-CAM single point (6 atoms, 6×6×6 k-mesh): 29 s on 16 vCPUs (AMD EPYC).", "Our DFT code, DD-RSH-CAM's screened stand-in single point with band energies (6 atoms, 6×6×6 k-mesh, bands at 1 k-point): 33 s on 16 vCPUs (AMD EPYC).", "Its runs, timed or not, include those on the perfect crystal, and any on an element, but not those behind its hull of competing phases."]}}